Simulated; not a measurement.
{"formula": "AgNpO2(SeO3)", "space_group": "P-1", "property": "magnetic ordering temperature, exchange couplings and magnons", "method": {"name": "r²SCAN+U (U = 1 eV on Np) fit to collinear orders' energies, with a classical Monte Carlo", "program": "The DFT code and UppASD 6.0.2", "known_error": "Our tests had too few crystals with such spins to give its error."}, "notes": ["The couplings are from the energies of collinear orders, with the relaxed crystal held. 26 runs were made, in cells of up to 64 atoms. The k-meshes have 12 to 24 points.", "The Curie–Weiss temperature is much rougher than an ordering temperature, and can have the wrong sign where couplings compete.", "With the same couplings, quantum spins S would have mean-field and Curie–Weiss temperatures (S + 1)/S times as large as these classical ones.", "With a U the couplings and magnons may still be too strong. Classical spins order too low, which can hide that in the temperature.", "An element's sites are numbered as they come in the structure.", "The remaining notes are on the crystal's structure and ground state.", "The ground state's moments on neptunium are the spins alone, without the orbital moments that spin–orbit coupling brings. The real moments on neptunium, and their order, may be quite different, or they may vanish.", "With spin–orbit coupling a gap in r²SCAN+U is usually too narrow, so it needn't be nearer the real one than the gap without.", "r²SCAN+U can choose the wrong magnetic order, or give one to a crystal that really has none."], "caution": "Some of these results are doubtful; see the notes after them.", "values": {"curie_temperature_K": null}, "structure": {"cell": {"a": 7.157, "b": 8.39, "c": 8.369, "alpha": 89.42, "beta": 77, "gamma": 76.95}, "sites": [["Ag", "2i", 0.1089, 0.0974, 0.1024], ["Ag", "2i", 0.1893, 0.0228, 0.5038], ["Np", "2i", 0.3827, 0.2842, 0.7637], ["Np", "2i", 0.495, 0.7575, 0.7573], ["Se", "2i", 0.0921, 0.6319, 0.6169], ["Se", "2i", 0.1515, 0.7156, 0.1556], ["O", "2i", 0.0859, 0.1782, 0.7737], ["O", "2i", 0.1095, 0.5162, 0.7806], ["O", "2i", 0.1476, 0.2555, 0.3291], ["O", "2i", 0.1996, 0.7854, 0.6591], ["O", "2i", 0.2172, 0.8315, 0.9894], ["O", "2i", 0.261, 0.7905, 0.2901], ["O", "2i", 0.3606, 0.2622, 0.9898], ["O", "2i", 0.41, 0.3002, 0.5381], ["O", "2i", 0.4789, 0.9815, 0.723], ["O", "2i", 0.4952, 0.4634, 0.2176]], "relaxed_in": "r²SCAN+U (U = 1 eV on Np)", "starting_structure": "a measured one from the Crystallography Open Database"}, "ground_state": {"method": "r²SCAN+U", "program": "dft", "energy_above_hull_meV_per_atom": 0, "magnetic_order": "ferromagnetic"}, "notes_on_the_results": {"notes": ["Because of the f moments of Np, none of the figures below is given as a value.", "They are fitted to E = −Σ J e·e over pairs of unit vectors, so a positive J favours parallel spins. There are 16 couplings, out to 7.2 Å, which take in those of longer bonds. Of the couplings, 11 are too small to tell from none, and taken as none. The fit has no separate term for one bond within that reach, at 7.16 Å, so its coupling is either missing or taken in by others. The fit misses the energies by 0.03 meV per spin, where those energies span 3.4 meV per spin. The spins are Np1 2.0 and Np2 2.0 μB, by the orders' net moments. Spin–orbit coupling is left out, and the functional describes the f moments of Np badly, so what follows may be far from the truth.", "The chief couplings in meV, each with the first atom's number of such neighbours: Np1–Np2 +0.84 (1 at 4.22 Å), +0.88 (1 at 4.25 Å), +0.74 (1 at 4.29 Å), +0.92 (1 at 4.31 Å); Np1–Np1 +0.07 (1 at 6.34 Å).", "All of one atom's couplings add up to: Np1 +3.44, Np2 +3.37 meV.", "In the model this order is stable against every small turn, so no spiral, canting or other order lies lower.", "In a classical Monte Carlo (UppASD) it orders at 5.4 K, against 13 K in mean field. In one direction its order has next to no stiffness, since its layers or chains are hardly coupled or since couplings cancel, and a lone layer or chain of such spins never quite orders. So the Monte Carlo's figure is only an estimate: the temperature at which the order spreads across the finite sample that was simulated, or across one of its layers. Whether and where the real crystal orders would depend on its anisotropy and on quantum fluctuations, which are left out. The Curie–Weiss temperature is +13 K for these classical spins.", "Magnons, by UppASD's linear spin-wave theory without anisotropy: their band is 6.7 meV wide, and some spins twist almost freely, at least in one direction, so no stiffness is given for the long waves.", "The remaining notes are on the crystal's structure and ground state.", "The ground state's band edges weren't searched for again with spin–orbit coupling, so its gap with that may be too wide."]}, "run_times": {"this_property": ["r²SCAN+U single point, 26 runs (spin-polarised): from 53 s (32 atoms, 24 k-points) to 4.0 min (64 atoms, 12 k-points) on 16 vCPUs (AMD EPYC), summing to 57 min.", "UppASD, classical Heisenberg Monte Carlo temperature scan with the model's ground state and spin waves (4 spins and 9 couplings per cell, supercells of some thousands of spins): 42 s on 16 vCPUs (AMD EPYC).", "Together these used 15 vCPU-hours."]}}